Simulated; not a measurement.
{"formula": "Pd8Si2S", "space_group": "C2/m", "property": "plasma frequency and Fermi velocity", "method": {"name": "r²SCAN", "program": "The DFT code and BoltzTraP2 26.3.1", "known_error": "In our tests on 28 metals, its plasma frequencies missed the measured ones by 13% in the median and were mostly too high, most of all in the magnets Fe and FeSn, at 1.7 and 2.6 times the measured."}, "notes": ["BoltzTraP2 interpolated the bands from 2731 irreducible k-points. The sums over the Fermi surface are at 300 K, without spin–orbit coupling. The plasma frequency is Drude's, unscreened. All electrons are taken to have one mean free path λ, which isn't calculated. Correlations that make electrons heavier are left out."], "structure": {"cell": {"a": 14.679, "b": 3.942, "c": 5.823, "beta": 107.39}, "sites": [["Pd", "4i", 0.0923, 0, 0.4629], ["Pd", "4i", 0.1717, 0, 0.9696], ["Pd", "4i", 0.2932, 0, 0.6794], ["Pd", "4i", 0.4668, 0, 0.2211], ["Si", "4i", 0.3184, 0, 0.3013], ["S", "2a", 0, 0, 0]], "relaxed_in": "r²SCAN", "starting_structure": "a calculated one from the Alexandria database"}, "values": {"plasma_frequency_eV": 3.93, "rms_fermi_velocity_1e5_m_per_s": 4.92, "resistivity_times_mean_free_path_1e-16_ohm_m2": 16.9, "lowest_plasma_frequency_eV": 2.94, "highest_plasma_frequency_eV": 4.54, "resistivity_times_mean_free_path_along_best_axis_1e-16_ohm_m2": 14.0, "resistivity_times_mean_free_path_along_worst_axis_1e-16_ohm_m2": 26.8}, "ground_state": {"method": "r²SCAN", "program": "dft", "energy_above_hull_meV_per_atom": 53, "magnetic_order": "none"}, "notes_on_the_results": {"notes": ["The plasma frequency is 4.54 eV along b, 4.14 along c and 2.94 normal to the bc plane, with a root mean square of 3.93. On their own k-mesh, these sums have 0.36 states per eV and atom at the Fermi level.", "The resistivity times λ is 14.0 × 10⁻¹⁶ Ω m² along b, 14.5 at 5° from c and 26.8 at 5° from the normal to the bc plane, with a harmonic mean of 16.9."]}, "run_times": {"this_property": ["r²SCAN single point with band energies, 9 runs (11 atoms, 336 k-points): from 12 s (bands at 137 k-points) to 25 s (bands at 911 k-points) on 16 vCPUs (AMD EPYC), summing to 3.1 min.", "BoltzTraP2, band interpolation and Boltzmann transport, 4 runs (11 atoms, 4 bands): from 3 s (137 irreducible k-points) to 43 s (2,731 irreducible k-points) on 4 vCPUs (AMD EPYC), summing to 57 s.", "Together these used 53 vCPU-minutes."]}}